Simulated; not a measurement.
{"formula": "Ba2MnNbS6", "space_group": "R-3m", "property": "magnetic ground state among collinear orders", "method": {"name": "r²SCAN", "program": "dft", "known_error": "On metals of V to Ni other than oxides and halides in our tests, it told rightly whether a magnet has a net moment or is an antiferromagnet in 82 of 96, made strong magnets' net moments 14% too large on average, and gave moments to 13 of 22 that have no magnetic order. Its competing phases and elements may have used any of our builds. Put on one zero, their energies agreed within 0.13 meV per atom in nine of ten, but about one magnetic run in fifty ended in another state."}, "notes": ["The moments are spins alone, and a site's is that within a sphere whose radius is about 0.4 of its atom's shortest bond.", "A label such as Nb1 counts that element's sites, in the structure's order.", "Plain r²SCAN's moments in the antiferromagnetic metals that we tested were about right where the measured ones are large, but 1 to 2 μB too high where those are about 2 μB or less. Plain r²SCAN also gives moments, small or large, to many metals that have no magnetic order.", "Without a U, r²SCAN can turn an insulating sulfide or selenide with moments into a metal, as r²SCAN did GaV₄S₈ in our tests, though most such metals had no gap in HSE06 either."], "caution": "Some of these results are doubtful; see the notes after them.", "values": {"magnetic_order": "antiferromagnetic", "kind_of_order_is_decided_in_this_method": true, "net_moment_μB_per_formula_unit": 0.0, "site_moments_μB": {"Mn": [3.61, -3.61], "Nb1": [0.04, -0.04]}, "list_of_orders": [{"order": "the ground state's order (spins opposed in all of the Mn–Mn pairs at 5.90 Å and 2/3 at 6.81 Å)", "energy_meV_per_magnetic_atom": -3.7}, {"order": "parallel spins", "energy_meV_per_magnetic_atom": 0}, {"order": "spins opposed in all of the Mn–Mn pairs at 5.90 Å and none at 6.81 Å", "energy_meV_per_magnetic_atom": 0.9}, {"order": "spins opposed in none of the Mn–Mn pairs at 5.90 Å and 2/3 at 6.81 Å", "energy_meV_per_magnetic_atom": 1.7}]}, "structure": {"cell": {"a": 6.836, "c": 34.364}, "sites": [["Ba", "6c", 0, 0, 0.1216], ["Ba", "6c", 0, 0, 0.2928], ["Mn", "6c", 0, 0, 0.4141], ["Nb", "3a", 0, 0, 0], ["Nb", "3b", 0, 0, 0.5], ["S", "18h", 0.1664, 0.8336, 0.6255], ["S", "18h", 0.1652, 0.8348, 0.4568]], "relaxed_in": "r²SCAN", "starting_structure": "a calculated one from the Alexandria database"}, "ground_state": {"method": "r²SCAN", "program": "dft", "energy_above_hull_meV_per_atom": 48}, "notes_on_the_results": {"notes": ["By their coarse meshes of k-points, the list's energies can be several meV off.", "Spins are opposed in all of the Mn–Mn pairs at 5.90 Å and in 2/3 at 6.81 Å. The spins form (101) layers 1.0 to 4.8 Å apart, two up and two down.", "This is the lowest state found from 11 collinear starts. The list's distances and energies, per Mn, are from rougher runs with fewer k-points, on the structure relaxed from parallel spins. With the full k-points, and relaxed only where that promised a gain, this state lies 4.5 meV per Mn below parallel spins. Relaxing this order promised next to no gain, so its structure is the one to which the parallel start relaxed. The list leaves out further states, from +26 up."]}}